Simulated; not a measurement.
{"formula": "CsRbOsF6", "space_group": "P312", "property": "band gap", "method": {"name": "HSE06, without phonons or spin–orbit coupling", "program": "dft", "known_error": "In our one test on a magnet of a 4d or 5d metal HSE06's gap was about 2 eV wider than the measured one, and in 44 magnetic insulators of 3d metals it missed by 0.7 eV on average."}, "notes": ["Spin–orbit coupling, which is left out, may change this gap.", "The remaining notes are on the crystal's structure and ground state.", "The magnetic orders were compared without spin–orbit coupling, which is strong on Os, and can change which is lowest.", "r²SCAN can choose the wrong magnetic order, or give one to a crystal that really has none."], "caution": "The crystal's structure or ground state is in some doubt; see the notes after the results.", "values": {"band_gap_eV": 2.3, "gap_type": "direct", "valence_top_at": "M", "conduction_bottom_at": "M", "least_direct_gap_eV": 2.3, "band_gap_with_spin_orbit_eV": null}, "structure": {"cell": {"a": 6.516, "c": 5.696}, "sites": [["Cs", "1a", 0, 0, 0], ["Rb", "1d", "1/3", "2/3", 0.5], ["Os", "1f", "2/3", "1/3", 0.5], ["F", "6l", 0.4206, 0.0889, 0.6978]], "relaxed_in": "r²SCAN", "starting_structure": "a calculated one from the Alexandria database"}, "ground_state": {"method": "r²SCAN", "program": "dft", "energy_above_hull_meV_per_atom": 67, "band_gap_eV": 0.73, "band_gap_with_spin_orbit_eV": 0.76, "magnetic_order": "ferromagnetic", "kind_of_order_is_decided_in_this_method": false}, "notes_on_the_results": {"notes": ["Both edges belong to the minority spin.", "HSE06 with spin–orbit coupling isn't set up here for magnets. The change that the coupling makes in r²SCAN would leave a gap of 2.32 eV, but what it does to this partly filled shell there needn't hold in HSE06.", "The remaining notes are on the crystal's structure and ground state.", "The magnetic order is undecided, since the lowest states are too close to rank with confidence.", "A distortion to a lower symmetry strains the crystal by up to 0.6% and shifts atoms by up to 0.05 Å, which is averaged out in the structure that is given.", "By the formula's charges, its Os has four 5d electrons, and in an octahedron spin–orbit coupling usually leaves such an ion with no moment (J = 0). So the real crystal may well have no moments on Os, and no order of them. In our tests K₂OsBr₆ and Ba₂YIrO₆ kept their moments even with the coupling, though both are really non-magnetic (Warzanowski et al., doi:10.1103/PhysRevB.108.125120, 2023; and Hammerath et al., arXiv:1707.06027, 2017)."]}, "run_times": {"this_property": ["HSE06 single point with band energies (9 atoms, 36 k-points, bands at 4 k-points, spin-polarised): 25 s on 16 vCPUs (Intel Xeon)."]}}